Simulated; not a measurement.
{"formula": "LaInS3", "space_group": "Pnma", "property": "point defect", "of": {"defect": "In vacancy"}, "method": {"name": "HSE06 supercell at one k-point, with the atoms held where r²SCAN left them after a search in PBEsol, and corrected for its size", "program": "VASP 6.6.1, with our DFT code for the band gap and the permittivities, and pydefect 0.10.1 for the correction"}, "notes": ["Charges from +1 to −3 were calculated, in a supercell of 80 atoms whose images lie 11.4 Å apart. There, at one mean-value k-point, away from Γ, VASP relaxed 38 defect structures with PBEsol, and then, with r²SCAN, the best at each charge that the defect held. A relaxation stops, often at its first step in the second functional, once it is predicted to gain under 4 meV more in the first or 8 meV in the second, and that gain is counted. One that runs out of steps may have up to 50 meV left. The size correction (after Kumagai and Oba) uses a static permittivity of 24 to 25 by axis.", "VASP then ran HSE06 on six of the defect's structures and on the perfect cell, with the atoms held. Those are the states that were stable in r²SCAN or might become so, and the hybrid hasn't tested any other charge. The valence-band top is the perfect cell's highest level, moved by r²SCAN's step from its k-point to the true top, and the gap of 1.8 eV is HSE06's by our DFT code.", "At a charge of −1 or above, the vacancy's holes can bond the anions around it in many ways. So further starting structures brought those anions together, or moved one towards the empty site. The most promising new structures, if any, were also relaxed in r²SCAN, and count where it finds them clearly lower. A still lower one isn't ruled out. Much of the conduction-band bottom lies on La, whose 4f levels r²SCAN misplaces, so the defect's levels are less sure than usual.", "The remaining notes are on the crystal's structure and ground state.", "The gap in r²SCAN is typically 20 to 30% too narrow, by our tests."], "caution": "Some of these results are doubtful; see the notes after them.", "values": {"host_band_gap_eV": 1.79, "stable_charges": [1, -1, -3], "further_charges_may_be_stable": true, "transition_levels": [{"charges": "+1/-1", "above_valence_band_eV": 0.95, "below_conduction_band_eV": 0.84}, {"charges": "-1/-3", "above_valence_band_eV": 1.33, "below_conduction_band_eV": 0.46}]}, "structure": {"cell": {"a": 8.061, "b": 4.034, "c": 13.656}, "sites": [["La", "4c", 0.0942, 0.25, 0.1692], ["In", "4c", 0.3387, 0.25, 0.9414], ["S", "4c", 0.1824, 0.25, 0.783], ["S", "4c", 0.3491, 0.25, 0.5118], ["S", "4c", 0.4756, 0.25, 0.1151]], "relaxed_in": "r²SCAN", "starting_structure": "a calculated one from the Open Quantum Materials Database"}, "ground_state": {"method": "r²SCAN", "program": "our DFT code", "energy_above_hull_meV_per_atom": 20, "magnetic_order": "none"}, "notes_on_the_results": {"notes": ["As the Fermi level rises through the gap, the defect's charge goes from +1 to −1, then −3. (+1/−1) lies 0.95 eV above the valence-band top and 0.84 eV below the conduction-band bottom. It takes more than one electron at once (negative U), and there the charge 0 lies 0.42 eV higher. (−1/−3) lies 1.33 eV above the valence-band top and 0.46 eV below the conduction-band bottom. It takes more than one electron at once (negative U), and there the charge −2 lies 0.40 eV higher.", "Counting from the valence-band top, the study from r²SCAN's energies, in the same gap, has (+1/−1) at 0.85 eV; (−1/−3) at 1.23 eV.", "At a charge of −3, its 6 nearest S (at first 2.50 to 2.70 Å away) move about 0.1 Å outwards. At a charge of −1, its 6 nearest S (at first 2.50 to 2.70 Å away) move by up to 0.5 Å outwards, and two S have formed a bond of 2.08 Å. At a charge of +1, its 6 nearest S (at first 2.50 to 2.70 Å away) move by up to 0.5 Å outwards and 0.1 Å inwards, and 4 atoms have between them formed 2 S–S bonds of 2.09 Å.", "The study in r²SCAN has these doubts, which the hybrid hasn't tested. With the Fermi level at the valence-band top, S on In's site and a distant vacancy of S together cost 0.5 eV less, so there this vacancy may turn into such a pair."], "on_the_method": {"known_error": "This sort of defect wasn't checked systematically, but donors' levels deeper than 0.1 eV were 0.3 eV from measured ones on average, and anion vacancies' 0.5 eV."}}, "run_times": {"this_property": ["Our DFT code, r²SCAN single point (20 atoms, 24 k-points): 8 s on 4 vCPUs (AMD EPYC 9R45).", "Our DFT code, HSE06 single point with band energies (20 atoms, 32 k-points, bands at 2 k-points): 3.7 min on 32 vCPUs (Intel Xeon).", "Our DFT code, r²SCAN single point with band energies (20 atoms, 48 k-points, bands at 4 k-points): 32 s on 4 vCPUs (Intel Xeon Platinum 8488C).", "Our DFT code, r²SCAN DFPT Γ-point phonons, permittivity and Born charges with their ground state (20 atoms, 36 k-points, further k-points of its own for the field's response): 98 s on 16 vCPUs (AMD EPYC).", "pydefect, finite-size charge corrections, 50 runs: 1 to 4 s each on 4 vCPUs, summing to 1.9 min.", "Its runs, timed or not, include those on the perfect crystal, and the semilocal search for the defect's structures."]}}